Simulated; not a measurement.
{"subject": "Segregation of F to the coincidence interface of Rh(111) with bcc Ta(110)", "series": ["Guests at the coincidence interface of Rh(111) with bcc Ta(110), in which the guest changes", "F at the interfaces of Rh (fcc), in which the other material or the faces that meet changes"], "method": "Plane-wave PAW r²SCAN, at a cutoff of 570 eV, with no spin–orbit coupling, zero-point energy or entropy. The periodic cell has 124 sites and one guest for every 0.75 nm² of the interface, 8.1 Å from its images. Its size is fixed, and its second interface, whose atoms are held, is 15.5 Å away across the Rh. The learned potential PET-MAD proposed forms at the interface from 72 starts. r²SCAN relaxed 6 of those forms, mostly the likeliest to be lowest. The perfect crystal, in a cell of 108 sites, was searched likewise. The starts had the guest both on sites and in holes, and an atom that it replaces goes to the perfect crystal. A guest beside a vacancy wasn't tried, and a large one may lie lower there. Nor was it tried on the sites of the Ta or inside that, where it may lie lower. Relaxations ran to 0.015 eV/Å, looser than the program's default, on 5 k-points with a Gaussian smearing of 0.25 eV. Each energy is a single point on 32 k-points, at a smearing of 0.15 eV, with a search for lower electronic states, extrapolated to no smearing. In those the program solves a few k-points and interpolates to the rest, which isn't its default, and the search's trials take a coarser mesh. The other cells' meshes are about as dense. The other methods are such single points on r²SCAN's lowest structures, scaled to their own volume of Rh: PBEsol (510 eV, lengths × 0.9943) and RPBE (510 eV, lengths × 1.0142). Neighbours are an element's atoms up to 1.25 times as far as its nearest. A segregation energy is a form's energy less that of the guest's lowest form in the perfect crystal, so a negative one means that the interface binds it. Whether the guest would dissolve or precipitate isn't tested.", "known_errors": "In our tests on 6 cases at interfaces, twice the area moved the lowest segregation energy by 0.04 eV on average (8% of the mean size, and at most 0.11 eV), and the change in the work of separation by 0.07 eV on average (8% of the mean size, and at most 0.18 eV). Harder searches on other potentials found a form over 0.05 eV lower, in the bulk or at the interface, in none of 20 random cases, and on the faces in 4 of 20. None of those tests had a compound wire or SiO2. ", "lab_check": "Too few measurements could be compared to pass or fail our segregation energies at interfaces. Against the only one, a loosely measured enthalpy at Al's interface with Al₂O₃, r²SCAN bound the guest too weakly, by 57% of the measured size.", "clean_interface": {"method": "r²SCAN", "surface_cells_of_wire_and_partner": [6, 5], "angle_between_their_shortest_lattice_vectors_deg": 19.5, "wire_strain_percent": 0, "partner_principal_strains_percent": [-0.4, -2.4], "wire_thickness_A": 15.5, "partner_thickness_A": 9.3, "wire_atoms_in_a_full_layer": 12, "wire_atoms_added_at_the_interface": 0, "wires_outer_layers": [{"atoms": 12, "spacing_from_the_partners_first_layer_A": 2.26}], "pairs_across_the_interface": {"Rh-Ta": {"shortest_A": 2.46, "within_3.74_A": {"pairs_per_nm2": 56.0, "mean_A": 2.99}}}, "work_of_separation_J_m2": 5.4, "work_of_parting_one_layer_within_the_wire_J_m2": 3.47, "found_by": "learned potentials' searches over translations and the number of the wire's atoms, with the lowest forms relaxed in r²SCAN. The orientation and termination were chosen, and the interface was kept sharp."}, "in_the_perfect_crystal": [{"form": "in place of Rh", "r²SCAN": {"site_without_the_guest": {"neighbours": "12 Rh at a mean 2.69 Å", "Voronoi_volume_A3": 13.7}, "guest_off_that_site_A": 0.56, "guest_to_neighbours_A": {"Rh": [2.29, 2.31, 2.31, 2.75, 2.75, 2.76, 2.76, 2.77, 2.77]}, "guest_Voronoi_volume_A3": 13.7, "largest_move_of_the_host_A": 0.06, "guest_Bader_charge_e": -0.68}}, {"form": "interstitial", "r²SCAN": {"nearest_site_of_the_clean_cell_A": 1.64, "guest_to_neighbours_A": {"Rh": [1.99, 1.99, 1.99, 1.99]}, "guest_Voronoi_volume_A3": 11.0, "largest_move_of_the_host_A": 0.34, "guest_Bader_charge_e": -0.65, "above_the_lowest_eV": 1.42}}], "at_the_interface": [{"form": "interstitial, 1.4 Å from the plane, towards the Ta", "such_places_per_nm2": 2.67, "r²SCAN": {"nearest_site_of_the_clean_cell_A": 1.7, "guest_to_neighbours_A": {"Ta": [2.06, 2.07, 2.17, 2.29, 2.35]}, "guest_Voronoi_volume_A3": 12.0, "largest_move_of_the_host_A": 0.38, "guest_Bader_charge_e": -0.87, "segregation_energy_eV": -2.45}}, {"form": "interstitial, 1.5 Å from the plane, towards the Ta", "such_places_per_nm2": 2.67, "r²SCAN": {"nearest_site_of_the_clean_cell_A": 1.62, "guest_to_neighbours_A": {"Ta": [2.06, 2.06, 2.15, 2.28, 2.31]}, "guest_Voronoi_volume_A3": 11.7, "largest_move_of_the_host_A": 0.45, "guest_Bader_charge_e": -0.87, "segregation_energy_eV": -2.28}}, {"form": "interstitial, 1.5 Å from the plane, towards the Ta", "such_places_per_nm2": 2.67, "r²SCAN": {"nearest_site_of_the_clean_cell_A": 1.6, "guest_to_neighbours_A": {"Ta": [2.05, 2.06, 2.17, 2.29, 2.36]}, "guest_Voronoi_volume_A3": 11.8, "largest_move_of_the_host_A": 0.46, "guest_Bader_charge_e": -0.87, "segregation_energy_eV": -2.28}}, {"form": "interstitial, 1.5 Å from the plane, towards the Ta", "such_places_per_nm2": 2.67, "r²SCAN": {"nearest_site_of_the_clean_cell_A": 1.5, "guest_to_neighbours_A": {"Ta": [2.05, 2.06, 2.15, 2.26, 2.37]}, "guest_Voronoi_volume_A3": 11.8, "largest_move_of_the_host_A": 0.55, "guest_Bader_charge_e": -0.87, "segregation_energy_eV": -2.06}}, {"form": "in place of Rh, 0.5 Å from the plane", "such_places_per_nm2": 2.67, "r²SCAN": {"site_without_the_guest": {"neighbours": "1 Ta at a mean 2.46 Å and 9 Rh at a mean 2.68 Å", "Voronoi_volume_A3": 14.3}, "guest_off_that_site_A": 0.88, "guest_to_neighbours_A": {"Ta": [2.01, 2.33], "Rh": [2.38, 2.53, 2.65]}, "guest_Voronoi_volume_A3": 14.2, "largest_move_of_the_host_A": 0.13, "guest_Bader_charge_e": -0.77, "segregation_energy_eV": -1.47}}], "lowest_form": {"segregation_energy_eV": {"r²SCAN": -2.45, "PBEsol": -2.53, "RPBE": -2.13}, "agreement": "The methods agree on the sign. In r²SCAN, PBEsol and RPBE the interface binds the guest. They span 0.40 eV, or 16% of the largest."}, "structure": {"about": "The lowest form at the interface, relaxed in r²SCAN, in Å, from the guest outwards. The interface is normal to z.", "cell": [[-4.031, 6.982, 0.0], [-6.718, -6.982, 0.0], [-1.686, 0.512, 24.852]], "atoms": "F 0.00 0.00 0.00; Ta -1.83 0.81 -0.48; Ta 1.81 -0.91 -0.44; Ta 0.01 -0.04 2.17; Ta 1.04 2.02 -0.31; Ta -0.99 -2.10 -0.34; Rh -1.21 0.04 -2.77; Rh 1.44 0.14 -2.70; Rh 0.16 -2.26 -2.57; Ta -0.52 2.75 2.08; Ta 2.46 1.35 2.08; Ta -2.44 -1.43 2.07; Rh 0.02 2.43 -2.52; Ta 0.54 -2.82 2.06; Ta -2.96 1.37 2.07; Ta 2.98 -1.45 2.06; Ta -1.98 3.44 -0.32; Ta 3.93 0.74 -0.31; Ta -3.96 -0.81 -0.31; Rh -2.59 -2.19 -2.55; Rh 2.80 -2.23 -2.59; Rh -2.64 2.39 -2.62; Rh 2.73 2.35 -2.57; Rh -3.91 0.17 -2.61; Ta -1.48 0.67 4.45; Ta 1.49 -0.74 4.43; Ta 0.42 4.82 -0.33; Ta 3.38 3.47 -0.33; Ta -0.40 -4.90 -0.29; Rh 4.15 0.00 -2.65; Rh 0.08 0.88 -4.88; Ta 0.95 2.05 4.41; Ta -0.95 -2.11 4.39; Ta 1.88 4.14 2.06; Ta -1.87 -4.20 2.08; Rh -1.23 -1.51 -4.87; Rh 1.44 -1.46 -4.86; Rh -1.35 -4.53 -2.54; Rh 1.53 4.70 -2.59; Rh -2.59 0.85 -4.89; Rh 2.81 0.84 -4.86; Ta -5.38 -0.03 2.07; Ta -3.90 -0.72 4.41; Rh 1.43 3.17 -4.82; Rh -1.28 3.19 -4.85; Ta 3.91 0.66 4.43; Ta -2.00 3.45 4.42; Rh 0.07 -3.80 -4.83; Rh -3.93 -1.45 -4.83; Ta 0.40 4.85 4.39; Rh 4.15 -1.50 -4.86; Ta -3.34 -3.53 4.41; Ta -0.40 -4.91 4.41; Rh -2.62 -3.78 -4.84; Ta 0.04 -0.09 6.78; Rh 0.10 -0.70 -7.04; Ta -2.48 -1.39 6.74; Ta -0.49 2.74 6.78; Ta 2.43 1.43 6.77; Rh -1.25 1.63 -7.05; Rh 1.45 1.63 -7.03; Ta 0.53 -2.83 6.78; Ta 2.89 -1.39 6.74; Ta -2.94 1.43 6.77; Rh -2.59 -0.71 -7.04; Rh 2.79 -0.71 -7.03; Rh -1.26 -3.04 -7.03; Rh 1.43 -3.03 -7.03; Rh -1.26 -6.11 -4.82; Rh 0.10 3.94 -7.03; Ta 1.87 4.15 6.78; Ta -1.83 -4.24 6.78; Rh 4.13 1.63 -7.03; Rh 2.77 3.96 -7.02; Ta -5.34 -0.09 6.78; Rh 0.09 -5.35 -7.03; Rh -0.28 0.65 9.10; Rh 1.15 -1.70 9.02; Rh -1.48 -1.78 8.97; Rh -1.25 0.07 -9.22; Rh 1.44 0.07 -9.22; Rh 2.44 0.49 9.06; Rh 0.10 -2.26 -9.21; Rh 1.12 2.86 9.00; Rh 0.10 2.40 -9.22; Rh 1.44 6.28 -7.02; Rh -2.93 0.49 9.06; Rh -1.65 2.94 9.00; Rh -2.59 -2.26 -9.21; Rh 2.79 -2.26 -9.21; Rh -0.23 -4.12 9.00; Rh 2.79 2.40 -9.22; Rh -3.93 0.07 -9.22; Rh 4.13 0.07 -9.21; Rh -4.22 -1.70 9.02; Rh -3.00 -4.05 9.00; Rh -0.13 5.20 8.97; Rh -1.25 -4.58 -9.23; Rh 1.44 -4.58 -9.22; Rh 1.44 4.73 -9.21; Rh -1.62 -6.33 9.10; Rh 1.08 -0.18 11.28; Rh -1.58 -0.21 11.27; Rh 0.10 0.84 -11.40; Rh -0.26 2.16 11.29; Rh -0.21 -2.54 11.27; Rh -1.24 -1.48 -11.40; Rh 1.44 -1.48 -11.40; Rh 2.44 2.11 11.26; Rh -2.59 0.85 -11.40; Rh 2.78 0.85 -11.40; Rh -2.93 2.11 11.27; Rh -2.91 -2.51 11.24; Rh 3.80 -0.21 11.27; Rh -1.24 3.17 -11.41; Rh 1.45 3.18 -11.40; Rh 0.10 -3.80 -11.41; Rh -4.30 -0.18 11.28; Rh 1.13 4.44 11.26; Rh -1.57 4.47 11.24; Rh 4.13 -1.48 -11.40; Rh -1.60 -4.82 11.28; Rh 4.14 3.17 -11.41; Rh 5.47 0.84 -11.40; Rh 2.79 5.50 -11.40"}, "run_times": ["relaxations with the learned potential PET-MAD, which propose the guest's sites, 2 runs (108 to 124 atoms): 100 to 489 s each on 16 vCPUs (AMD EPYC).", "r²SCAN relaxation, 3 runs (108 to 109 atoms): 225 to 236 s each on 8 vCPUs (AMD EPYC, Intel Xeon).", "r²SCAN single point, with a search for lower electronic states, in the DFT code, 2 runs (108 to 109 atoms): 41 to 44 s each on one H100.", "r²SCAN single point, with a search for lower electronic states, in the DFT code (108 atoms): 43 s on one H200.", "PBEsol stresses of the perfect crystal, for its lattice, in the DFT code (1 atoms): 6 s on 16 vCPUs (AMD EPYC).", "PBEsol single point, with a search for lower electronic states, in the DFT code, 2 runs (108 atoms): 21 to 34 s each on one H200.", "RPBE stresses of the perfect crystal, for its lattice, in the DFT code (1 atoms): 5 s on 16 vCPUs (AMD EPYC).", "RPBE single point, with a search for lower electronic states, in the DFT code (108 atoms): 32 s on one H100.", "RPBE single point, with a search for lower electronic states, in the DFT code (108 atoms): 23 s on one H200.", "r²SCAN relaxation, in which at least one calculation stopped for want of memory, 11 runs: 763 to 4,415 s each on 8 vCPUs (AMD EPYC 9755, Intel Xeon).", "r²SCAN relaxation, 11 runs (124 to 125 atoms): 348 to 1,628 s each on 16 vCPUs (AMD EPYC, Intel Xeon, Intel Xeon 6975P-C).", "r²SCAN single point, with a search for lower electronic states, in the DFT code, 6 runs (124 to 125 atoms): 1,294 to 2,402 s each on 16 vCPUs (AMD EPYC, Intel Xeon, Intel Xeon 6975P-C).", "PBEsol single point, with a search for lower electronic states, in the DFT code, 2 runs (124 to 125 atoms): 521 to 611 s each on 16 vCPUs (AMD EPYC, Intel Xeon).", "RPBE single point, with a search for lower electronic states, in the DFT code, 2 runs (124 to 125 atoms): 579 to 1,102 s each on 16 vCPUs (AMD EPYC 9R45, Intel Xeon)."]}